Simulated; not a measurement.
{"formula": "Ni6Zn5Ga", "space_group": "P2/m", "property": "optical response and colour of a metal", "method": {"name": "r²SCAN", "program": "dft", "known_error": "In our tests on 21 metals, its reflectance near 633 nm missed the measured one by 4 percentage points in the median, but by 19 to 28 in copper, TiN and AuAl₂, and in an earlier test by 38 in VN."}, "notes": ["The spectrum is that of independent particles, without local fields or spin–orbit coupling. The free electrons' damping isn't calculated, but taken as 0.1 eV. The transitions between bands are smeared by 0.1 eV, and their lifetimes, which would smooth peaks and dips, are left out.", "A reflectance is a flat surface's at normal incidence, and the colour is that of its mirror reflection in daylight. They and ε are means over polarisations. The film is free-standing and has that mean ε, and the sunlight is AM1.5G. The sphere is far smaller than the wavelength, and a value for a range is a mean over photon energy.", "The lowest plasmon is taken as the first energy at which ε₁ rises through zero with an ε₂ under 2, or under 5 if that zero is sharp. The strongest peak of energy loss can lie far higher. Over 8 eV ε₁ often grazes zero, so the plasmon can be many eV wide, and another zero could have counted. Its energy hasn't been tested against measurement."], "structure": {"cell": {"a": 4.201, "b": 5.357, "c": 6.262, "beta": 98.4}, "sites": [["Ni", "2i", 0, 0.2527, 0], ["Ni", "4o", 0.3379, 0.2505, 0.6695], ["Zn", "1d", 0.5, 0, 0], ["Zn", "2m", 0.1636, 0, 0.3342], ["Zn", "2n", 0.1647, 0.5, 0.3381], ["Ga", "1e", 0.5, 0.5, 0]], "relaxed_in": "r²SCAN", "starting_structure": "a calculated one from the Alexandria database"}, "values": {"unscreened_plasma_energy_of_free_electrons_eV": 6.25, "least_unscreened_plasma_energy_over_polarisations_eV": 5.21, "polarisation_of_plasmon_and_onset": "in the direction in which the crystal conducts best", "lowest_plasmon_eV": 14.98, "interband_onset_eV": null, "reflectance_percent": {"450 nm": 42, "550 nm": 56, "633 nm": 63, "650 nm": 63}, "permittivity_at_633_nm": {"ε1": -8.8, "ε2": 14}, "interband_ε2": {"0.5 eV": 22, "0.75 eV": 20, "1 eV": 19, "1.25 eV": 20, "1.5 eV": 19, "2 eV": 13, "3 eV": 6.4, "5 eV": 7.8}, "plasmonic_quality_−ε1/ε2_at_633_nm": 0.62, "colour_CIELAB": {"L*": 80, "a*": 1, "b*": 15, "C*": 15}, "sunlight_absorbed_by_an_opaque_piece_percent": 37, "daylight_through_a_10_nm_film_percent": 37, "width_of_hyperbolic_range_eV": 0.0, "absorption_of_a_small_sphere_in_water_um2_per_um3": {"400 to 700 nm": 25, "700 to 1350 nm": 5.4}, "mean_interband_ε2_from_800_to_2500_nm": 19}, "ground_state": {"method": "r²SCAN", "program": "dft", "energy_above_hull_meV_per_atom": 0, "magnetic_order": "none"}, "notes_on_the_results": {"notes": ["The free electrons' plasma energy is 6.25 eV (7.9 at 37° from a, 5.2 along b and 5.2 at 29° from c). The plasmon is given for light polarised in the direction in which the crystal conducts best. That polarisation's ε₁ first rises through zero at 3.08 eV, but with an ε₂ of 6.5 that is too damped to count as a plasmon. The lowest zero that is sharp, or has little loss, is the plasmon at 14.98 eV.", "Up to 8 eV, the mean ε₂ of the transitions between bands has a local peak of 17 at 4.2 eV. For light polarised in the direction in which the crystal conducts best, the ε₂ of the transitions between bands is already over 1 at 0.3 eV, the lowest energy that is looked at, so no onset is given. A clear window, in which it stays under 1 just above the plasmon, is looked for only where the plasmon lies under 5 eV.", "At 633 nm, by axis, ε is −13 + 14i at 40° from a, −6.8 + 14i along b and −6.6 + 14i at 31° from c. Depending on the polarisation, the reflectance runs from 59 to 71%, a contrast of 11 points by the unrounded values.", "Between 0.5 and 5 eV, a small sphere of it in water absorbs with its most prominent peak at 2.88 eV, where its cross-section for each volume is 36 μm² per μm³ and ε is −2.5 + 6.5i for the polarisation that absorbs most. By 5 eV that cross-section has risen further, to 68. The sphere's plasmon needs ε₁ near −3.5 and a small ε₂.", "From 3.88 eV to 4.31 eV, ε₁ is negative for one polarisation and positive for another, and that is the widest of several such stretches. But to count as hyperbolic it has to be larger in size than ε₂ in both, and no such range is 0.05 eV wide. Within that stretch it comes nearest at 4.21 eV, where ε is −3.5 + 11i at 42° from a and 6.4 + 19i along b."]}, "run_times": {"this_property": ["r²SCAN single point with independent-particle optics (12 atoms, 420 k-points, 210-point k-mesh for the optics, 169 bands, k·p interpolation between the k-points): 72 s on 16 vCPUs (AMD EPYC)."]}}